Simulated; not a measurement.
{"material": "amorphous SiO₂/largely crystalline HfO₂ with an oxide layer of 75% Sn and 25% Ge", "family": "dipole layers between amorphous silica and largely crystalline hafnia", "design": {"dopant": "Sn", "codopant": "Ge", "share": 25}, "added_cations_1e14_per_cm2": {"Ge": 1.81, "Sn": 5.44}, "method": "Learned potentials made this structure. NEP89 quenched the two films, and PET-MAD relaxed them, and then, with every mass set to 25 u, melted the middle of the stack at 5000 K, held it at 3200 K for 4.5 ps, cooled it to 1400 K in 9 ps and then to 100 K, and relaxed it. r²SCAN at 500 eV (PAW, Γ point, dipole correction) then relaxed it for up to 12 steps, towards 0.12 eV/Å. Atoms tagged 0 stayed where the potentials put them, and those tagged 2 moved as one body. The undoped stacks' and crystalline oxides' values were calculated beforehand in the DFT code, with the same PAW files. A threshold shift is the vacuum step of a blank, which is the same stack with a layer of HfO₂, less this stack's.", "check_against_measurements": "This method missed its check: for six elements, differences between mean shifts were 0.32 V off, where 0.25 was allowed and predicting no change gives 0.44. That supports a large change's direction, and not its size. The other quantities are unchecked. No measured shift was compared for Ge. No measured shift was compared for Sn.", "limits": "There is no silicon channel, gate metal or fixed charge, and the layer was put at the interface by hand. The potentials have no explicit long-range electrostatics. PET-MAD's energies favour large dipoles more than r²SCAN's do, so it probably exaggerates differences between layers. The slab's free faces can set its gap. The melt's height is fixed by an assumed volume for each oxide, which the added thickness mostly repeats.", "note": "This is one small glass. Its step scatters from glass to glass by 0.6 to 1.2 V, depending on the layer, so only the mean of many is a prediction. A state's shares are as the DFT code divides it among the atoms, and another division would give other shares.", "zero_of_the_shifts": "The blank only adds HfO₂ to HfO₂, which should shift nothing, yet its vacuum step lies 0.26 ± 0.05 V from that of the stack with no layer, for an unknown cause. So the zero of these shifts is unsure by about that much, and those from the blank were mostly more negative than the measured ones.", "threshold_shift_of_all_cells_V": {"mean": 0.03, "standard_error": 0.074, "cells": 123, "mean_from_the_stack_with_no_layer": 0.295}, "r2SCAN": {"vacuum_step_hafnia_less_silica_eV": -1.199, "slab_gap_eV": 2.596, "highest_filled_state_shares": {"O": 0.95, "Si": 0.0, "Hf": 0.05, "Sn": 0.0, "Ge": 0.0}, "lowest_empty_state_shares": {"O": 0.57, "Si": 0.05, "Hf": 0.01, "Sn": 0.34, "Ge": 0.03}, "threshold_shift_V": -0.224, "largest_force_left_eV_per_angstrom": 0.042, "dopants": {"Ge": {"effective_coordination_number": 3.9, "oxygen_bond_angstrom": 1.761, "share_of_its_oxygens_on_Si": 0.38, "share_of_its_oxygens_on_Hf": 0.12}, "Sn": {"effective_coordination_number": 4.85, "oxygen_bond_angstrom": 2.025, "share_of_its_oxygens_on_Si": 0.46, "share_of_its_oxygens_on_Hf": 0.42}}, "Si_O_Si_bridges": 39, "oxygens_on_one_Si": 18, "O_O_bonds": 0}, "structure_from_the_learned_potentials": {"cell_angstrom": [10.5, 10.5, 29.0], "elements": "O O Si O O O O O O Si Si O Si Si Si O O O Si O O O Si O O O Si Si O O Si O O O Si O Si O O Si O O O O O Si O Si O Si Si O O Si Si Si O O O O O Si O O O O Si Si O O O O Hf Hf O Hf O O Hf O Hf O O Hf Hf O Hf O Hf O O O O O O Hf O O O O O Hf O Hf O O Hf Hf O O Hf O O O O O O O O O Hf O O O O Hf O O Hf Hf Hf O O Hf O Hf Hf O O O O O Hf O Sn O O Sn Sn O O O Ge Sn O O Sn O O O O O O O Ge O O Sn", "tags": "100001000111110101000100000111101001000111011101100111001001000100101010111212121111222121222211111122111121212122212122121122121111222222221122111111111111111111111111", "positions_angstrom": [[5.243, 4.545, 10.116], [2.27, 1.735, 8.343], [4.449, 5.534, 6.146], [8.019, 7.15, 5.153], [8.524, 3.012, 6.378], [8.211, 4.597, 10.69], [5.318, 6.712, 5.405], [0.569, 9.319, 8.593], [6.514, 10.289, 7.643], [2.686, 0.739, 9.572], [0.681, 7.626, 12.075], [5.924, 8.595, 9.729], [0.642, 9.649, 16.43], [0.901, 0.022, 12.029], [6.81, 8.898, 8.461], [6.805, 3.17, 19.813], [5.598, 1.404, 5.78], [8.339, 9.05, 9.077], [6.651, 0.181, 6.045], [6.735, 7.722, 7.351], [9.37, 0.597, 7.797], [9.756, 2.319, 13.957], [8.494, 4.187, 7.49], [1.124, 5.967, 8.269], [9.398, 8.479, 6.844], [2.342, 7.92, 7.122], [1.857, 1.486, 6.756], [9.52, 3.764, 10.178], [3.882, 1.305, 10.474], [4.753, 1.634, 13.052], [0.565, 1.599, 14.578], [7.057, 4.287, 8.191], [6.32, 1.96, 10.963], [2.818, 5.676, 6.052], [5.484, 4.293, 8.535], [4.742, 4.736, 12.92], [4.62, 2.615, 6.278], [8.17, 0.663, 5.608], [8.886, 5.684, 7.074], [6.05, 8.648, 11.343], [9.784, 7.836, 12.815], [5.394, 7.245, 11.784], [1.88, 10.378, 6.524], [0.499, 7.081, 10.581], [0.454, 4.5, 10.444], [1.253, 5.81, 9.891], [4.791, 5.529, 7.741], [4.667, 4.676, 14.628], [1.341, 0.862, 13.345], [1.972, 9.331, 7.757], [1.638, 6.504, 6.802], [9.428, 2.376, 11.088], [7.398, 3.299, 13.153], [5.074, 1.078, 11.553], [9.27, 1.555, 6.474], [6.573, 7.714, 5.731], [1.516, 9.02, 12.089], [0.367, 1.914, 6.197], [4.869, 4.063, 5.546], [5.244, 9.979, 11.746], [4.868, 2.918, 7.88], [9.285, 6.987, 6.192], [3.149, 9.836, 8.749], [0.064, 0.569, 15.797], [9.59, 3.572, 8.518], [6.321, 9.27, 5.259], [8.789, 9.159, 12.921], [9.541, 9.507, 8.1], [1.423, 0.629, 10.627], [3.066, 2.214, 5.958], [2.785, 5.848, 10.463], [0.346, 6.641, 5.8], [5.012, 4.232, 19.725], [8.643, 4.283, 19.636], [10.193, 0.307, 20.097], [3.208, 0.657, 22.31], [8.642, 9.308, 14.506], [8.458, 9.749, 21.831], [4.945, 9.496, 19.731], [6.706, 7.344, 23.844], [10.216, 1.592, 18.513], [1.16, 10.226, 17.923], [10.29, 5.63, 20.162], [6.731, 1.708, 18.368], [10.207, 5.905, 22.321], [3.204, 4.531, 23.794], [8.461, 3.24, 23.417], [6.754, 0.455, 20.041], [4.959, 8.492, 23.415], [7.556, 0.761, 13.188], [1.459, 7.021, 22.028], [4.956, 1.776, 22.024], [4.958, 7.023, 22.026], [3.206, 9.781, 23.778], [0.203, 4.718, 17.91], [8.386, 9.495, 19.675], [3.226, 3.136, 20.064], [3.844, 7.546, 13.89], [4.884, 0.366, 18.232], [9.98, 8.252, 19.567], [10.206, 7.343, 23.844], [3.208, 5.904, 22.321], [5.076, 8.104, 18.287], [1.487, 4.318, 19.654], [6.736, 8.369, 20.184], [10.332, 3.003, 19.957], [6.707, 5.907, 22.318], [1.594, 4.321, 16.452], [10.212, 2.09, 23.837], [1.6, 2.465, 18.037], [8.458, 8.495, 23.416], [6.769, 5.601, 20.279], [8.463, 4.499, 21.838], [1.462, 1.775, 22.019], [1.453, 9.746, 21.83], [8.513, 0.263, 18.005], [6.71, 9.787, 23.787], [3.212, 5.676, 20.223], [4.963, 9.748, 21.832], [10.212, 4.533, 23.795], [1.375, 9.18, 19.721], [3.208, 2.087, 23.844], [8.575, 2.753, 18.131], [4.986, 2.84, 18.142], [4.953, 4.497, 21.838], [4.957, 3.24, 23.419], [2.737, 4.889, 17.947], [6.708, 4.534, 23.789], [3.461, 6.834, 18.486], [6.685, 6.903, 18.744], [10.155, 6.805, 17.961], [5.193, 5.618, 18.281], [8.456, 7.024, 22.027], [10.21, 0.656, 22.311], [6.708, 2.093, 23.84], [1.458, 8.49, 23.415], [6.708, 0.658, 22.312], [3.21, 7.341, 23.847], [10.207, 9.785, 23.786], [8.459, 1.775, 22.024], [3.23, 8.357, 19.948], [3.024, 0.317, 20.1], [1.46, 3.239, 23.417], [1.458, 4.495, 21.836], [2.116, 7.163, 14.966], [1.519, 7.476, 18.392], [0.744, 6.142, 15.957], [3.381, 1.696, 18.668], [3.712, 6.33, 12.136], [3.103, 5.026, 15.021], [9.745, 10.365, 12.195], [9.978, 8.563, 16.722], [8.672, 1.998, 12.635], [7.802, 9.603, 16.241], [3.585, 7.331, 16.406], [1.434, 2.719, 15.295], [6.494, 3.891, 11.452], [1.698, 9.061, 15.377], [7.529, 8.754, 11.992], [5.664, 5.881, 15.161], [5.239, 3.302, 15.212], [6.076, 8.784, 15.47], [1.682, 6.616, 12.954], [8.356, 5.801, 18.228], [4.994, 7.496, 15.31], [7.77, 8.391, 17.85], [6.87, 0.995, 16.102], [6.239, 1.82, 14.355]]}, "structure_after_r2SCAN": {"cell_angstrom": [10.5, 10.5, 29.0], "elements": "O O Si O O O O O O Si Si O Si Si Si O O O Si O O O Si O O O Si Si O O Si O O O Si O Si O O Si O O O O O Si O Si O Si Si O O Si Si Si O O O O O Si O O O O Si Si O O O O Hf Hf O Hf O O Hf O Hf O O Hf Hf O Hf O Hf O O O O O O Hf O O O O O Hf O Hf O O Hf Hf O O Hf O O O O O O O O O Hf O O O O Hf O O Hf Hf Hf O O Hf O Hf Hf O O O O O Hf O Sn O O Sn Sn O O O Ge Sn O O Sn O O O O O O O Ge O O Sn", "tags": "100001000111110101000100000111101001000111011101100111001001000100101010111212121111222121222211111122111121212122212122121122121111222222221122111111111111111111111111", "positions_angstrom": [[5.281, 4.537, 10.116], [2.27, 1.735, 8.343], [4.449, 5.534, 6.146], [8.019, 7.15, 5.153], [8.524, 3.012, 6.378], [8.292, 4.589, 10.692], [5.318, 6.712, 5.405], [0.569, 9.319, 8.593], [6.514, 10.289, 7.643], [2.73, 0.738, 9.548], [0.792, 7.53, 11.985], [5.903, 8.659, 9.716], [0.952, 9.524, 16.189], [0.978, -0.097, 11.895], [6.81, 8.898, 8.461], [7.13, 2.97, 19.522], [5.598, 1.404, 5.78], [8.338, 9.045, 9.074], [6.651, 0.181, 6.045], [6.735, 7.722, 7.351], [9.37, 0.597, 7.797], [9.898, 2.211, 13.901], [8.494, 4.187, 7.49], [1.124, 5.967, 8.269], [9.398, 8.479, 6.844], [2.342, 7.92, 7.122], [1.857, 1.486, 6.756], [9.577, 3.734, 10.165], [3.928, 1.247, 10.473], [4.813, 1.608, 13.038], [0.753, 1.501, 14.426], [7.057, 4.287, 8.191], [6.348, 1.968, 10.935], [2.818, 5.676, 6.052], [5.484, 4.293, 8.535], [4.997, 4.701, 12.775], [4.62, 2.615, 6.278], [8.17, 0.663, 5.608], [8.886, 5.684, 7.074], [6.138, 8.632, 11.318], [9.909, 7.724, 12.753], [5.57, 7.162, 11.658], [1.88, 10.378, 6.524], [0.529, 6.987, 10.513], [0.539, 4.413, 10.419], [1.307, 5.73, 9.855], [4.791, 5.529, 7.741], [4.922, 4.686, 14.483], [1.448, 0.711, 13.204], [1.972, 9.331, 7.757], [1.638, 6.504, 6.802], [9.491, 2.332, 11.039], [7.54, 3.282, 13.109], [5.135, 1.052, 11.539], [9.27, 1.555, 6.474], [6.573, 7.714, 5.731], [1.625, 8.917, 11.916], [0.367, 1.914, 6.197], [4.869, 4.063, 5.546], [5.356, 9.958, 11.784], [4.868, 2.918, 7.88], [9.285, 6.987, 6.192], [3.149, 9.836, 8.749], [0.35, 0.513, 15.717], [9.59, 3.572, 8.518], [6.321, 9.27, 5.259], [8.937, 9.058, 12.803], [9.541, 9.507, 8.1], [1.447, 0.614, 10.544], [3.066, 2.214, 5.958], [2.861, 5.772, 10.356], [0.346, 6.641, 5.8], [5.32, 4.018, 19.409], [8.991, 4.074, 19.314], [10.518, 0.084, 19.754], [3.554, 0.412, 21.98], [8.899, 9.318, 14.382], [8.804, 9.503, 21.501], [5.294, 9.26, 19.409], [7.052, 7.098, 23.514], [10.55, 1.391, 18.18], [1.579, 10.013, 17.652], [10.626, 5.393, 19.852], [7.05, 1.526, 18.119], [10.553, 5.659, 21.991], [3.55, 4.285, 23.465], [8.807, 2.994, 23.088], [7.086, 0.219, 19.74], [5.305, 8.246, 23.085], [7.658, 0.737, 13.096], [1.805, 6.775, 21.699], [5.302, 1.53, 21.694], [5.304, 6.777, 21.696], [3.552, 9.535, 23.448], [0.511, 4.485, 17.609], [8.718, 9.27, 19.363], [3.538, 2.893, 19.751], [4.008, 7.501, 13.656], [5.218, 0.145, 17.932], [10.29, 8.035, 19.26], [10.552, 7.097, 23.514], [3.554, 5.658, 21.991], [5.417, 7.887, 17.938], [1.819, 4.089, 19.344], [7.085, 8.128, 19.839], [10.68, 2.777, 19.63], [7.053, 5.662, 21.988], [1.886, 4.181, 16.17], [10.558, 1.845, 23.508], [1.935, 2.25, 17.71], [8.804, 8.249, 23.086], [7.104, 5.384, 19.939], [8.809, 4.254, 21.508], [1.808, 1.529, 21.689], [1.799, 9.501, 21.501], [8.79, 0.06, 17.689], [7.056, 9.541, 23.457], [3.575, 5.437, 19.903], [5.309, 9.502, 21.502], [10.558, 4.287, 23.465], [1.713, 8.932, 19.43], [3.554, 1.842, 23.514], [8.904, 2.55, 17.835], [5.294, 2.613, 17.862], [5.299, 4.251, 21.509], [5.303, 2.994, 23.089], [3.067, 4.681, 17.638], [7.054, 4.288, 23.459], [3.794, 6.625, 18.196], [7.02, 6.666, 18.394], [10.484, 6.613, 17.64], [5.512, 5.396, 17.956], [8.802, 6.778, 21.697], [10.556, 0.41, 21.981], [7.054, 1.848, 23.51], [1.804, 8.245, 23.086], [7.054, 0.412, 21.982], [3.556, 7.095, 23.517], [10.553, 9.539, 23.456], [8.805, 1.529, 21.694], [3.59, 8.128, 19.641], [3.37, 0.08, 19.786], [1.806, 2.994, 23.087], [1.804, 4.25, 21.506], [2.298, 7.107, 14.751], [1.837, 7.2, 18.177], [0.989, 5.998, 15.711], [3.693, 1.454, 18.356], [3.885, 6.247, 11.956], [3.345, 5.008, 14.778], [9.842, 10.227, 12.023], [10.395, 8.362, 16.487], [8.771, 1.985, 12.597], [7.909, 9.544, 16.021], [3.764, 7.322, 16.168], [1.721, 2.621, 14.977], [6.575, 3.89, 11.431], [1.934, 9.032, 15.017], [7.63, 8.682, 11.942], [5.888, 5.929, 14.968], [5.474, 3.333, 15.112], [6.206, 8.852, 15.14], [1.823, 6.518, 12.805], [8.7, 5.596, 17.909], [5.159, 7.522, 15.072], [8.067, 8.186, 17.464], [7.062, 0.947, 15.931], [6.358, 1.796, 14.253]]}, "run_times": ["melt and quench of 2 cells with the learned potential PET-MAD, 64 runs (168 atoms): 3,478 to 8,667 s each on 4 vCPUs (AMD EPYC).", "r²SCAN relaxation, 128 runs (168 atoms): 98 to 833 s each on 16 vCPUs (AMD EPYC, Intel Xeon).", "HSE06 single point, 4 runs (168 atoms): 520 to 907 s each on 16 vCPUs (AMD EPYC, Intel Xeon)."]}